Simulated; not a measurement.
{"title": "Hydrogen abstraction by a radical, on β-Si₃N₄(0001) with 6.0 NH₂ and 6.0 NH per nm²: first SiH(NMe₂)₃ binds at N–H and loses NMe₂ as HNMe₂; and in this step the radical NH₂ takes a hydrogen from the grafted group's central atom", "sort": "hydrogen abstraction by a radical", "process": "Steps of this sort occur in a plasma's half-cycle of atomic layer deposition. These molecules and this surface are one of many combinations that were calculated for comparison, and need not be a working process.", "equation": "N–SiH(NMe₂)₂* + NH₂ → N–Si(NMe₂)₂* + NH₃", "notation": "A star marks what is bound to the surface. The atoms before a grafted atom count the surface's hydrogens that its ligands have taken, and it may be bonded to more. NMe₂ is dimethylamido.", "surface": "β-Si₃N₄(0001) with 6.0 NH₂ and 6.0 NH per nm², carrying the product of N–H* + SiH(NMe₂)₃ → N–SiH(NMe₂)₂* + HNMe₂. Its Si atom is bonded to one NH of the face's own", "molecules": ["SiH(NMe₂)₃, tris(dimethylamino)silane (3DMAS)", "NH₂, amino radical"], "series": [{"series": "on several surfaces: first SiH(NMe₂)₃ binds at X–H and loses NMe₂ as HNMe₂; and in this step the radical NH₂ takes a hydrogen from the grafted group's central atom", "what_changes": "the surface", "here": "β-Si₃N₄(0001) with 6.0 NH₂ and 6.0 NH per nm²"}, {"series": "on β-Si₃N₄(0001) with 6.0 NH₂ and 6.0 NH per nm²: first SiH(NMe₂)₃ binds at N–H and loses NMe₂ as HNMe₂; and in this step the radical R takes a hydrogen from the grafted group's central atom", "what_changes": "the radical R", "here": "NH₂"}], "method": {"slab": "The slab was cut from the bulk crystal, with five atomic planes. Its lowest layers are held at the bulk's places, and their cut bonds are capped with H. Its top was annealed with the learned potential PET-MAD-S 1.6, and r²SCAN+rVV10 then chose among several forms. The cell has r²SCAN+rVV10's own lattice constants. The crystal's own narrow channels run straight through the slab, to its held back. For this record DFT relaxed all but the 60 held atoms of the slab's 178 (Si₄₆C₄H₅₇N₇₁), in a periodic cell of 13.16 by 13.16 Å at 120° (1.50 nm²) that is 25 Å high. Any DFT that went into making the slab beforehand, as for its lattice constants, was done in our DFT code, another plane-wave PAW code.", "dft": "Plane-wave PAW DFT in VASP 6.6.1, with a cutoff of 500 eV, the Γ point alone, Gaussian smearing of 0.01 eV and a dipole correction. Each gas is one molecule in a box, at the same cutoff. The PAW datasets are VASP's C_GW_new, H_GW, N_GW_new and Si, whose projectors are applied in real space on slabs. Structures were converged on r²SCAN+rVV10's own forces, to 0.03 eV/Å unless a doubt says otherwise, by our optimiser, in which a learned potential only chooses the next point. Each energy is then a single point from a fresh start, with its total moment held at a whole number. Where a closed shell on a slab had orbitals that polarise easily, or a narrow gap, a start with opposed moments was tried too, and a triplet if that won, if the gap was narrow or, in r²SCAN+rVV10, if one atom had filled and empty levels close together. A molecule with a small gap was tried at other total moments. Other methods began from r²SCAN+rVV10's moments, and on a slab kept an open shell's total. The lowest state is given, and that search can miss a lower one. The values in HSE06-D3(BJ), rev-vdW-DF2 and RPBE are such single points on r²SCAN+rVV10's structures, and not those methods' own minima or saddles. RPBE has no dispersion term, so can put a state that dispersion binds, as it does a large adsorbed molecule, far too high. Short launches in RPBE start each run, seed its spins, and print the charges of r²SCAN+rVV10's orbitals, which they then hold still. Their energies and forces, of which VASP can warn, aren't used.", "search": "The radical was set down by rule at the most open site, and the path was sought in DFT from there, with no wider search. Another path, or another reaction altogether, may exist.", "clusters": "A value “on a cluster” is the slab's in HSE06-D3(BJ), plus the named method's less HSE06-D3(BJ)'s on H9N4Si, which is cut from each structure around the reacting atoms, with H on its 5 cut bonds. A gas is its own cluster. Those runs are PySCF's, all-electron and scalar-relativistic (X2C), with density fitting and no counterpoise correction. The functionals are in x2c-TZVPPall with added diffuse functions, and the VV10 and rVV10 terms are evaluated on densities that were converged without them. CCSD(T) is on restricted Hartree–Fock orbitals in x2c-TZVPPall, with a frozen core, and without the empty natural orbitals that MP2 and HSE06 hardly fill. MP2 adds those orbitals and the step to x2c-QZVPPall with diffuse functions, without extrapolating. Whatever the cluster leaves out, such as most of a molecule's binding by dispersion, stays the hybrid's. As a test of the cut, the change from r²SCAN+rVV10 to HSE06-D3(BJ) in the reaction energy differs by 0.03 eV between cluster and slab, or 4% of that value. In six other cases, ωB97M-V's values on a cluster lay a mean 0.07 eV (6%) from its values on the whole slab in our DFT code, mostly binding more, and 0.19 eV (25%) for one adsorption.", "zero_point_terms": "They are harmonic, from the vibrations of 9 atoms at and around the reacting bonds, with all the others held. Each is for r²SCAN+rVV10's own states, and needn't suit a method whose value is between others. DFT's are from central differences of 0.03 Å, which soften the turning of an X–H, so that a free H₂'s or HF's reads up to about 200i cm⁻¹. "}, "known_errors": ["This sort of step hasn't been checked against measurements. Where 17 of our saddles' energies from the gas were set against experiments, mostly for small molecules on silicon and metals, r²SCAN+rVV10 was off by 0.38 eV on average (70% of their mean size), and too low in 16. On the same structures the error was 0.30 eV (55%) in rev-vdW-DF2, 0.28 eV (51%) in RPBE. These checks, and any counts of repeated searches, are from calculations in our DFT code, another code. On our DFT code's structures for 81 cases, VASP's barriers and energies differed from that code's by a mean 0.016 eV in r²SCAN+rVV10 (1.4% of their mean size), by 0.009 eV or less in HSE06-D3(BJ) and RPBE (under 1%), and by 0.031 eV in rev-vdW-DF2 (3%). In the 38 quickest of 64 cases that were repeated whole, r²SCAN+rVV10's values differed by a median 0.013 eV (1%). But three of those searches ended with another path or site, and had values up to fourfold, or 1.5 eV, apart.", "In our DFT code, a finer k-mesh moved barriers and reaction energies by under 0.01 eV on average (under 1%), and by 0.17 eV at most.", "Energies are electronic ones, extrapolated to no smearing, with no zero-point, thermal or entropy terms and no spin–orbit coupling. They hold for this slab and coverage, and the slab's size wasn't varied for this case."], "reacting_bonds": {"site_and_mechanism": "from a SiH bonded to three N", "bonds_to_form": ["N179–H160"], "bonds_to_break": ["Si159–H160"]}, "outcome": "No barrier was found along this path. DFT followed it downhill to the reacted state. It starts 0.23 eV below the reactants apart, with the gas's nearest atom 1.9 Å from one of the surface's. That took a rough scan of the bonds' lengths out of a shallow minimum, which rose by no more than 0.01 eV. The path's largest rise is from the path's end to the products apart.", "values": [{"quantity": "barrier from the path's start to its end", "definition": "No saddle was found, in r²SCAN+rVV10. The other methods didn't test that.", "eV": {"r²SCAN+rVV10": 0.0}}, {"quantity": "largest rise", "definition": "Each method's own largest rise from one state to a later one, between the reactants and the products, among the states that it calculated. In r²SCAN+rVV10 it's from the path's end to the products apart.", "eV": {"r²SCAN+rVV10": 0.29, "CCSD(T) on a cluster": 0.26, "HSE06-D3(BJ)": 0.29, "rev-vdW-DF2": 0.27, "RPBE": 0.0, "ωB97M-V on a cluster": 0.26}, "agreement": "The slab's 3 methods with dispersion span 0.02 eV, or 7% of r²SCAN+rVV10's value.", "zero_point_term_to_add_eV": {"r²SCAN+rVV10": -0.05}}, {"quantity": "adsorption energy", "definition": "The energy of the path's start less that of the reactants apart. It's negative where the gas binds, before it reacts. That state is only where the aimed path led, and no other place was searched.", "eV": {"r²SCAN+rVV10": -0.23, "CCSD(T) on a cluster": -0.08, "HSE06-D3(BJ)": -0.18, "rev-vdW-DF2": -0.34, "RPBE": -0.04, "ωB97M-V on a cluster": -0.12}, "agreement": "The slab's 3 methods with dispersion agree on the sign, and span 0.16 eV, or 70% of r²SCAN+rVV10's value. RPBE, without dispersion, has the same sign as r²SCAN+rVV10.", "zero_point_term_to_add_eV": {"r²SCAN+rVV10": 0.05}}, {"quantity": "reaction energy", "definition": "The energy of the products apart less that of the reactants apart. It's negative where the step releases energy. The surface after was relaxed from this path's end, and may not be in its lowest form.", "eV": {"r²SCAN+rVV10": -0.72, "CCSD(T) on a cluster": -0.59, "HSE06-D3(BJ)": -0.75, "rev-vdW-DF2": -0.89, "RPBE": -0.9, "ωB97M-V on a cluster": -0.6}, "agreement": "The slab's 3 methods with dispersion agree on the sign, and span 0.17 eV, or 24% of r²SCAN+rVV10's value. RPBE, without dispersion, has the same sign as r²SCAN+rVV10.", "zero_point_term_to_add_eV": {"r²SCAN+rVV10": 0.16}}, {"quantity": "reaction energy to the lowest product found", "definition": "The same equation's energy, to the lowest product of a separate search over sites and conformers, which a learned potential proposed and DFT relaxed. No path to that product was calculated. This case's series take this value. Its route or site, before it relaxed: from a SiH bonded to three N. In it Si159 is bonded to N134, N162 and N171.", "eV": {"r²SCAN+rVV10": -0.77, "HSE06-D3(BJ)": -0.8, "rev-vdW-DF2": -0.94, "RPBE": -0.91}, "agreement": "The slab's 3 methods with dispersion agree on the sign, and span 0.17 eV, or 22% of r²SCAN+rVV10's value. RPBE, without dispersion, has the same sign as r²SCAN+rVV10."}, {"quantity": "reaction energy before anything leaves", "definition": "The energy of the path's end less that of the reactants apart.", "eV": {"r²SCAN+rVV10": -1.01, "CCSD(T) on a cluster": -0.86, "HSE06-D3(BJ)": -1.05, "rev-vdW-DF2": -1.16, "RPBE": -0.9, "ωB97M-V on a cluster": -0.86}, "agreement": "The slab's 3 methods with dispersion agree on the sign, and span 0.15 eV, or 15% of r²SCAN+rVV10's value. RPBE, without dispersion, has the same sign as r²SCAN+rVV10.", "zero_point_term_to_add_eV": {"r²SCAN+rVV10": 0.22}}, {"quantity": "desorption energy of what leaves", "definition": "The energy of the products apart less that of the path's end. It includes the surface's relaxation afterwards, and no barrier to it was searched for.", "eV": {"r²SCAN+rVV10": 0.29, "CCSD(T) on a cluster": 0.26, "HSE06-D3(BJ)": 0.29, "rev-vdW-DF2": 0.27, "RPBE": 0.0, "ωB97M-V on a cluster": 0.26}, "agreement": "The slab's 3 methods with dispersion agree on the sign, and span 0.02 eV, or 7% of r²SCAN+rVV10's value.", "zero_point_term_to_add_eV": {"r²SCAN+rVV10": -0.05}}], "notes": ["HSE06-D3(BJ)'s exact exchange is on VASP's coarser grid (PRECFOCK = Fast). "], "states": {"about": "All of these are r²SCAN+rVV10's, unless a key names another method. An atom's number is its place in the cell, and a bonded neighbour is any atom within about 1.3 times the sum of the covalent radii, which at a saddle can be a mere contact. Energies count from the surface before the step, with any arriving gas far away. Stiff vibrations are the harmonic ones above 1300 cm⁻¹, of the atoms around the reacting bonds alone. An atom's moment is that within its Voronoi cell. A slab's gap and edges are those of the whole thin slab at its k-points, surface states and underside included, so they aren't the material's own. Where a molecule has no bound empty level, its LUMO is a state of its box. The dipole is the whole cell's, and is positive where its positive end is on top. Bader's charges are from VASP's smooth valence density, in basins that critic2 found, and in tests lay up to 0.23 e from those of our DFT code (about 6% of Si's, and 10% of H's). ", "in_order": [{"state": "the surface before the step", "is": "a minimum", "lengths_Å": {"Si159–H160": 1.49}, "stiff_vibrations_per_cm": [2146, 3296], "bonded_neighbours_Å": {"Si159": "H160 1.49, N134 1.71, N171 1.72, N162 1.72", "H160": "Si159 1.49"}, "bader_charges_e": {"Si159": 2.99, "H160": -0.68}, "gap_eV": {"r²SCAN+rVV10": 3.73, "HSE06-D3(BJ)": 4.17}, "band_edges_from_the_vacuum_eV": {"r²SCAN+rVV10": {"highest_filled": -4.39, "lowest_empty": -0.66}, "HSE06-D3(BJ)": {"highest_filled": -5.0, "lowest_empty": -0.83}}, "dipole_e_Å": 0.63}, {"state": "the arriving gas", "is": "a molecule of NH₂", "stiff_vibrations_per_cm": [1527, 3339, 3430], "bonded_neighbours_Å": {"N179": "H180 1.03, H181 1.03"}, "bader_charges_e": {"N179": -0.76}, "moments_muB": {"molecule": 1.0, "N179": 0.86}, "homo_lumo_gap_eV": {"r²SCAN+rVV10": 3.94, "HSE06-D3(BJ)": 5.16}}, {"state": "the path's start", "is": "a minimum", "energy_eV": -0.23, "lengths_Å": {"N179–H160": 1.92, "Si159–H160": 1.52}, "stiff_vibrations_per_cm": [1525, 1839, 3253, 3348, 3436], "bonded_neighbours_Å": {"Si159": "H160 1.52, N134 1.70, N171 1.72, N162 1.72", "H160": "Si159 1.52", "N179": "H180 1.03, H181 1.03"}, "bader_charges_e": {"Si159": 2.96, "H160": -0.58, "N179": -0.88, "sum over the atoms from the gas": -0.11}, "moments_muB": {"cell": 1.0, "N179": 0.72}, "gap_eV": {"r²SCAN+rVV10": 1.12, "HSE06-D3(BJ)": 2.02}, "dipole_e_Å": 0.81}, {"state": "the path's end", "is": "a minimum", "energy_eV": -1.01, "lengths_Å": {"N179–H160": 1.02, "Si159–H160": 2.97}, "stiff_vibrations_per_cm": [1639, 1664, 3280, 3374, 3494, 3557], "bonded_neighbours_Å": {"Si159": "N134 1.72, N162 1.73, N171 1.73", "H160": "N179 1.02", "N179": "H180 1.01, H181 1.02, H160 1.02"}, "bader_charges_e": {"Si159": 2.29, "H160": 0.41, "N179": -1.29}, "moments_muB": {"cell": 1.0, "Si159": 0.52, "N171": 0.12}, "gap_eV": {"r²SCAN+rVV10": 2.06, "HSE06-D3(BJ)": 2.68}, "dipole_e_Å": 0.68}, {"state": "the surface after the step", "is": "a minimum", "stiff_vibrations_per_cm": [3289], "bonded_neighbours_Å": {"Si159": "N134 1.72, N171 1.73, N162 1.73"}, "bader_charges_e": {"Si159": 2.28}, "moments_muB": {"cell": 1.0, "Si159": 0.57, "N171": 0.12}, "gap_eV": {"r²SCAN+rVV10": 2.09, "HSE06-D3(BJ)": 2.71}, "band_edges_from_the_vacuum_eV": {"r²SCAN+rVV10": {"highest_filled": -3.88, "lowest_empty": -1.79}, "HSE06-D3(BJ)": {"highest_filled": -4.3, "lowest_empty": -1.59}}, "dipole_e_Å": 0.65}, {"state": "the leaving gas", "is": "a molecule of NH₃", "lengths_Å": {"N179–H160": 1.01}, "stiff_vibrations_per_cm": [1662, 1665, 3448, 3569, 3571], "bonded_neighbours_Å": {"H160": "N179 1.01", "N179": "H180 1.01, H181 1.01, H160 1.01"}, "bader_charges_e": {"H160": 0.41, "N179": -1.22}, "homo_lumo_gap_eV": {"r²SCAN+rVV10": 6.21, "HSE06-D3(BJ)": 6.76}}]}, "structures": {"about": "Positions in Å of the reacting groups and the atoms that hold them, with the vacuum along +z. The slab is periodic in its plane, so two bonded atoms may be printed a cell apart. The minima and saddles are r²SCAN+rVV10's.", "the path's start": "N134 1.99 8.92 14.43; Si159 1.77 9.32 16.07; H160 1.96 10.82 16.22; N162 0.22 9.06 16.80; N171 2.88 8.39 17.00; N179 2.25 12.52 17.05; H180 1.48 12.35 17.72; H181 3.06 12.12 17.54", "the path's end": "N134 2.02 8.93 14.43; Si159 1.84 9.41 16.07; H160 2.28 12.25 16.84; N162 0.28 9.20 16.79; N171 2.91 8.41 16.99; N179 2.18 13.27 16.81; H180 2.32 13.61 17.76; H181 2.95 13.61 16.24"}, "run_times": ["search for the lowest product with the learned potential PET-MAD and D3(BJ), 2 runs (181 to 188 atoms): 654 to 890 s each on 16 vCPUs (AMD EPYC, Intel Xeon).", "first guesses at the step's saddles with the learned potential PET-MAD and D3(BJ) (188 atoms): 1,557 s on 16 vCPUs (AMD EPYC).", "relaxations with a learned potential, and not DFT (178 atoms): 83 s on one shared H100.", "checks of the proposed structures with the learned potential PET-MAD and D3(BJ) (188 atoms): 131 s on 8 vCPUs (AMD EPYC).", "single points of a molecule or a capped cluster in HSE06-D3(BJ), ωB97M-V, r²SCAN+rVV10, in a triple-zeta basis, in PySCF, 6 runs (3 to 14 atoms): 10 to 153 s each on 8 vCPUs (AMD EPYC, Intel Xeon).", "CCSD(T) of a molecule or a capped cluster in a triple-zeta basis, with MP2 in a quadruple-zeta one, in PySCF, 3 runs (3 to 11 atoms): 8 to 33 s each on 8 vCPUs (AMD EPYC, Intel Xeon).", "CCSD(T) of a molecule or a capped cluster in a triple-zeta basis, with MP2 in a quadruple-zeta one, in PySCF, 3 runs (10 to 14 atoms): 156 to 279 s each on 16 vCPUs (AMD EPYC)."]}